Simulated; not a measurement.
{"formula": "SmOs2", "space_group": "P6_3/mmc", "property": "relaxed structure and formation energy", "method": {"name": "r²SCAN", "program": "our DFT code", "known_error": "On compounds of trivalent lanthanides with 4f in the core in our tests, it missed measured volumes by 1.5% and five formation enthalpies by 0.1 eV per atom on average. Its competing phases and elements may have used one too. Put on one zero, their energies agreed within 0.13 meV per atom in nine of ten, but about one magnetic run in fifty ended in another state."}, "notes": ["A learned potential took the relaxation's first steps, and DFT finished it. No distortion of lower symmetry was looked for, except any that an order of spins or orbitals brings, so the crystal may be unstable against one.", "The values with spin–orbit coupling rest on a further run, with no atom moved. All the others leave it out. In our tests on six compounds, our DFT code and VASP differed by 0.01 eV per atom on average in the coupling's effect on the formation energy. The coupling's change in the states at the Fermi level is from a coarse mesh of k-points, which in our tests left it up to 0.06 per eV per atom off.", "The hull is built from a list of measured and predicted phases of these elements, in the same method. Most of those were relaxed by a learned potential and then loosely by DFT, which in a few left the potential's cell as it was.", "The states at the Fermi level are averaged over about 0.1 eV.", "A label such as Os1 counts that element's sites, in the structure's order.", "Sm is calculated as trivalent, with its 4f electrons held in the core, so their moment and levels are left out. Its PAW file is pslibrary's, regenerated with an added f projector that was set by agreement with VASP.", "Its values with spin–orbit coupling are our DFT code's without it, plus the changes that VASP finds in r²SCAN, since our DFT code can't add it with our PAW files that hold 4f electrons in the core."], "caution": "Some of these results are doubtful; see the notes after them.", "structure": {"cell": {"a": 5.298, "c": 9.058}, "sites": [["Sm", "4f", "1/3", "2/3", 0.065], ["Os", "2a", 0, 0, 0], ["Os", "6h", 0.83, 0.66, 0.25]], "relaxed_in": "r²SCAN", "before_relaxation": {"source": "a calculated one from the Materials Project", "space_group": "P6_3/mmc", "cell": {"a": 5.309, "c": 9.064}, "sites": [["Sm", "4f", "1/3", "2/3", 0.0649], ["Os", "2a", 0, 0, 0], ["Os", "6h", 0.8299, 0.6598, 0.25]]}}, "values": {"formation_energy_eV_per_atom": -0.224, "energy_above_hull_meV_per_atom": 0, "band_gap_eV": 0.0, "states_at_fermi_level_per_eV_per_atom": 0.98, "unenhanced_sommerfeld_coefficient_mJ_per_K2_per_mol_of_atoms": 2.3, "density_g_per_cm3": 16.01, "volume_Å3_per_atom": 18.35, "magnetic_order_without_4f_moments": "none", "formation_energy_with_spin_orbit_eV_per_atom": -0.272, "band_gap_with_spin_orbit_eV": 0.0, "states_at_fermi_level_with_spin_orbit_per_eV_per_atom": 0.95, "dimensions_of_bonding": 3, "is_polar": false, "nearest_neighbours_Å": {"Os–Os": 2.6, "Sm–Os": 3.11}, "neighbours": {"Sm": "12 Os (3 at 3.11, 6 at 3.13 and 3 at 3.22 Å) and 4 Sm (3 at 3.28 and 1 at 3.35 Å)", "Os1": "6 Os at 2.75 Å and 6 Sm at 3.11 Å [icosahedron]", "Os2": "6 Os (2 at 2.60, 2 at 2.70 and 2 at 2.75 Å) and 6 Sm (4 at 3.13 and 2 at 3.22 Å) [icosahedron]"}, "lowest_mixture_of_other_formulas": [{"formula": "Os", "share_of_atoms": 0.533}, {"formula": "Sm5Os2", "space_group": "C2/c", "share_of_atoms": 0.467, "formation_energy_eV_per_atom": -0.196, "structure_is_by_analogy": true}], "energy_above_that_mixture_meV_per_atom": -132}, "notes_on_the_results": {"notes": ["The formation energy is relative to rhombohedral Sm (with weak antiferromagnetic 5d moments in r²SCAN; another order or stacking of that metal may lie slightly lower) and hcp Os.", "Learned potentials relaxed some other structures of this formula and put them higher, and DFT didn't calculate them, so one may still be lower. The nearest is in space group Fd-3m, and is estimated to lie about 35 meV per atom higher.", "The relaxed crystal is itself among the listed phases, one from the Materials Project, and the Materials Project or the COD lists a sample in its space group.", "Formation energies here have false steps from one lanthanide to the next. The energy above the hull mostly cancels these steps. These calculations overstate the lanthanides' contraction. In our r²SCAN tests against measured cells, insulators' volumes were typically 2% too large with Pr or Nd and 1 to 2% too small with Dy to Tm, against 0.5% too large with Y, La or Lu.", "No lower state came from starting with parallel or opposed spins. The first, coarse run had moments, which died in the relaxation.", "In r²SCAN the crystal came out without moments, but a metal with much Sm can have a lower state with weak 5d moments, as the element has. Its formation energy, and any height above the hull, would then be slightly too high."]}, "run_times": {"relaxation_and_ground_state": ["The learned potential PET-OMat, first guess at the structure, which DFT may not use (12 atoms): 9 s on 4 vCPUs (AMD EPYC).", "Our DFT code, r²SCAN single point, 14 runs (12 atoms): from 10 s (196 k-points, light settings) to 36 s (196 k-points, spin-polarised, light settings) on 4 vCPUs (AMD EPYC), summing to 5.2 min.", "Our DFT code, r²SCAN single point, 5 runs (spin-polarised, light settings): from 9 s (12 atoms, 196 k-points) to 27 s (24 atoms, 96 k-points) on 16 vCPUs (AMD EPYC), summing to 99 s.", "Our DFT code, r²SCAN relaxation, 2 runs (12 atoms, 245 k-points, spin-polarised, 7 steps): 15 to 19 s each on 16 vCPUs (AMD EPYC).", "Our DFT code, r²SCAN single point with band energies (12 atoms, 320 k-points, bands at 112 k-points): 11 s on 16 vCPUs (AMD EPYC)."]}}